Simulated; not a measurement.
{"formula": "SrTm2S4", "space_group": "Pnma", "property": "surface energy and band edges", "of": {"face": "(0 0 1)", "termination": "S, with S at 0.65 Å and Sr at 0.75 Å beneath it as cut"}, "method": {"name": "r²SCAN on a slab, with HSE06 for the band edges that are marked so", "program": "our DFT code", "known_error": "In our tests on ten faces, ionisation energies were on average 0.4 eV off in HSE06 and 0.8 in r²SCAN, and up to 1.1 and 1.7 too low (MgO), and seven faces' affinities 0.3 and 0.4 eV off on average, and up to 0.9 and 1.2; the surface energy is untested."}, "notes": ["The band edges are the crystal's own, and leave out the face's states in the gap.", "The cut breaks 12.8 Sr–S (3.11 to 3.28 Å) and 4.3 Tm–S (2.68 Å) bonds per nm², for the two new faces together.", "The band edges leave out the 4f levels of Tm, which may really lie in the gap and set the ionisation energy or the affinity.", "The slab is bare and stoichiometric. A learned potential (PET-OMat) chose its cut and starting positions, from which r²SCAN relaxed it, with its middle held. A reconstruction may have been missed.", "The remaining notes are on the crystal's structure and ground state.", "Tm is calculated as trivalent, with its 4f electrons held in the core, so their moment and levels are left out. Its PAW file is pslibrary's, regenerated with an added f projector that was set by agreement with VASP.", "Tm's empty 4f level may really lie below the conduction band, and narrow the gap.", "The gap in r²SCAN is usually too narrow, unless a real 4f level lies inside it."], "values": {"surface_energy_J_per_m2": 0.75, "ionisation_energy_eV": 6.01, "electron_affinity_eV": 3.8, "ionisation_energy_hse06_eV": 6.37, "electron_affinity_hse06_eV": 3.64, "gap_at_face_eV": 2.07, "filled_surface_states_above_valence_top_eV": 0.15, "tensile_surface_stress_averaged_over_directions_N_per_m": 0.4, "outer_atoms_move_out_from_slab_middle_A": {"S": -0.04}}, "structure": {"cell": {"a": 11.948, "b": 3.932, "c": 14.167}, "sites": [["Sr", "4c", 0.2409, 0.25, 0.163], ["Tm", "4c", 0.0639, 0.25, 0.3894], ["Tm", "4c", 0.082, 0.25, 0.9001], ["S", "4c", 0.0869, 0.25, 0.5769], ["S", "4c", 0.2944, 0.25, 0.8302], ["S", "4c", 0.373, 0.25, 0.5276], ["S", "4c", 0.4745, 0.25, 0.2841]], "relaxed_in": "r²SCAN", "starting_structure": "a calculated one from the Materials Project", "slab": {"atoms": 56, "thickness_A": 28.3, "surface_cell": {"a": 3.93, "b": 11.95, "gamma": 90.0}}}, "ground_state": {"method": "r²SCAN", "program": "our DFT code", "energy_above_hull_meV_per_atom": 0, "magnetic_order_without_4f_moments": "none"}, "run_times": {"this_property": ["The learned potential PET-OMat, first guess at the structure, which DFT may not use (28 atoms): 10 s on 4 vCPUs (Intel Xeon).", "The learned potential PET-OMat, screening and relaxations of candidate slabs, 3 runs (at most 128 atoms): from 66 s (1 face) to 5.2 min (13 faces) on 16 vCPUs, summing to 8.8 min.", "Our DFT code, r²SCAN relaxation in a fixed cell (28 atoms, 10 k-points, cell with vacuum, 5 steps): 70 s on 4 vCPUs (Intel Xeon 6975P-C).", "Our DFT code, r²SCAN relaxation in a fixed cell, 5 runs (cell with vacuum): from 36 s (28 atoms, 10 k-points, 5 steps) to 2.5 min (56 atoms, 10 k-points, 6 steps) on 16 vCPUs (Intel Xeon), summing to 7.8 min.", "Our DFT code, r²SCAN single point, 7 runs (28 atoms): from 23 s (36 k-points) to 82 s (12 k-points, cell with vacuum) on 4 vCPUs (Intel Xeon), summing to 6.3 min.", "Our DFT code, r²SCAN single point, 5 runs (12 k-points, cell with vacuum): from 53 s (56 atoms) to 2.9 min (84 atoms) on 16 vCPUs (Intel Xeon), summing to 8.8 min.", "Our DFT code, r²SCAN single point with band energies, 3 runs (12 k-points, cell with vacuum): from 2.2 min (56 atoms, bands at 21 k-points) to 4.8 min (84 atoms, bands at 15 k-points) on 16 vCPUs (Intel Xeon), summing to 9.8 min.", "Our DFT code, r²SCAN single point with band energies, 2 runs (28 atoms, bands at 1 k-point): 35 s (12 k-points) and 58 s (24 k-points) on 4 vCPUs (Intel Xeon).", "Our DFT code, HSE06 single point (28 atoms, 12 k-points): 98 s on 32 vCPUs (Intel Xeon).", "Our DFT code, HSE06 single point, 2 runs (28 atoms, cell with vacuum): 6.2 min (4 k-points) and 9.5 min (8 k-points) on 16 vCPUs (Intel Xeon).", "Together these used 15 vCPU-hours.", "These runs were for 3 cuts of its faces together."]}}